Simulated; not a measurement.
{"material": "amorphous SiO₂/largely crystalline HfO₂ with an oxide layer of 75% Y and 25% Mo", "family": "dipole layers between amorphous silica and largely crystalline hafnia", "design": {"dopant": "Y", "codopant": "Mo", "share": 25}, "added_cations_1e14_per_cm2": {"Mo": 1.81, "Y": 5.44}, "method": "Learned potentials made this structure. NEP89 quenched the two films, and PET-MAD relaxed them, and then, with every mass set to 25 u, melted the middle of the stack at 5000 K, held it at 3200 K for 4.5 ps, cooled it to 1400 K in 9 ps and then to 100 K, and relaxed it. r²SCAN at 500 eV (PAW, Γ point, dipole correction) then relaxed it for up to 12 steps, towards 0.12 eV/Å. Atoms tagged 0 stayed where the potentials put them, and those tagged 2 moved as one body. The undoped stacks' and crystalline oxides' values were calculated beforehand in the DFT code, with the same PAW files. A threshold shift is the vacuum step of a blank, which is the same stack with a layer of HfO₂, less this stack's.", "check_against_measurements": "This method missed its check: for six elements, differences between mean shifts were 0.32 V off, where 0.25 was allowed and predicting no change gives 0.44. That supports a large change's direction, and not its size. The other quantities are unchecked. No measured shift was compared for Mo. Measured with Y alone, in other stacks: −0.14 V for 0.1 nm of its oxide, and −0.22 V for 0.7 nm (Zheng et al., IEEE Transactions on Electron Devices, 2022).", "limits": "There is no silicon channel, gate metal or fixed charge, and the layer was put at the interface by hand. The potentials have no explicit long-range electrostatics. PET-MAD's energies favour large dipoles more than r²SCAN's do, so it probably exaggerates differences between layers. The slab's free faces can set its gap. The melt's height is fixed by an assumed volume for each oxide, which the added thickness mostly repeats.", "note": "This is one small glass. Its step scatters from glass to glass by 0.6 to 1.2 V, depending on the layer, so only the mean of many is a prediction. A state's shares are as the DFT code divides it among the atoms, and another division would give other shares.", "zero_of_the_shifts": "The blank only adds HfO₂ to HfO₂, which should shift nothing, yet its vacuum step lies 0.26 ± 0.05 V from that of the stack with no layer, for an unknown cause. So the zero of these shifts is unsure by about that much, and those from the blank were mostly more negative than the measured ones.", "threshold_shift_of_all_cells_V": {"mean": -0.419, "standard_error": 0.08, "cells": 128, "mean_from_the_stack_with_no_layer": -0.154}, "r2SCAN": {"vacuum_step_hafnia_less_silica_eV": -1.093, "slab_gap_eV": 3.476, "highest_filled_state_shares": {"O": 0.95, "Si": 0.0, "Hf": 0.05, "Y": 0.0, "Mo": 0.0}, "lowest_empty_state_shares": {"O": 0.41, "Si": 0.0, "Hf": 0.02, "Y": 0.02, "Mo": 0.55}, "threshold_shift_V": 0.077, "largest_force_left_eV_per_angstrom": 0.103, "dopants": {"Mo": {"effective_coordination_number": 4.15, "oxygen_bond_angstrom": 1.8, "share_of_its_oxygens_on_Si": 0.11, "share_of_its_oxygens_on_Hf": 0.44}, "Y": {"effective_coordination_number": 5.14, "oxygen_bond_angstrom": 2.255, "share_of_its_oxygens_on_Si": 0.32, "share_of_its_oxygens_on_Hf": 0.6}}, "Si_O_Si_bridges": 43, "oxygens_on_one_Si": 9, "O_O_bonds": 0}, "structure_from_the_learned_potentials": {"cell_angstrom": [10.5, 10.5, 30.0], "elements": "O Si O O O Si Si Si Si O O Si O O O O Si O O O O O O Si O Si O O O O O Si O O O O Si O O Si O O Si O Si Si O O O Si Si Si Si O Si Si O Si O O O Si Si O O O O O O O O O O Hf O O O Hf Hf Hf O O O Hf O O O O Hf Hf Hf Hf O Hf Hf O O O O O Hf Hf O O O Hf Hf Hf O O O O O O O Hf O O O O O O O Hf O O Hf Hf Hf O O Hf O O O O Hf O O O O O O Hf O O Y O Mo Y O O O O Y Y O O O O Y O O O Y O Mo", "tags": "10011101111111000001100011010111011110101011100001010001110100000111000122221112212121111111212211222121222122221112111221121212211122112211221211111111111111111111111", "positions_angstrom": [[0.806, 8.346, 10.561], [4.524, 10.298, 5.98], [1.972, 4.996, 6.526], [3.396, 10.491, 9.993], [2.83, 2.477, 10.184], [3.159, 2.273, 13.655], [3.104, 3.962, 7.096], [8.105, 6.777, 11.405], [5.676, 8.47, 11.011], [9.341, 6.609, 10.385], [4.854, 7.05, 11.023], [0.746, 9.429, 11.77], [3.365, 1.192, 12.409], [7.347, 3.103, 10.727], [4.598, 0.019, 7.618], [3.506, 0.895, 5.317], [0.924, 6.164, 6.991], [7.426, 4.479, 6.373], [9.435, 8.549, 8.69], [8.443, 6.454, 12.896], [7.269, 8.133, 11.182], [1.912, 10.171, 6.922], [0.801, 6.593, 8.56], [9.848, 1.529, 6.324], [1.606, 8.869, 13.021], [5.303, 5.658, 11.665], [3.828, 8.836, 5.756], [9.42, 1.973, 11.841], [4.62, 3.964, 6.429], [1.972, 1.659, 14.564], [1.875, 4.747, 10.876], [10.377, 7.518, 9.526], [3.237, 8.404, 8.274], [7.372, 0.858, 12.177], [4.604, 2.104, 14.356], [2.347, 6.304, 12.817], [2.691, 1.057, 10.935], [7.57, 10.186, 7.573], [7.598, 3.338, 13.473], [2.565, 8.672, 6.8], [9.691, 9.735, 12.177], [9.697, 3.078, 6.731], [7.863, 2.463, 12.164], [3.628, 7.955, 14.404], [2.157, 7.534, 13.844], [2.15, 1.126, 6.2], [9.974, 0.565, 7.637], [9.91, 5.659, 6.607], [6.497, 2.114, 6.96], [3.135, 4.076, 10.118], [7.138, 0.727, 6.39], [8.847, 0.452, 11.513], [8.919, 4.444, 7.079], [8.658, 4.427, 8.697], [4.135, 9.626, 8.903], [7.316, 4.289, 9.652], [5.496, 9.037, 9.513], [1.725, 4.834, 12.511], [6.092, 4.233, 8.575], [1.243, 0.383, 11.22], [2.488, 2.455, 7.096], [8.942, 10.105, 8.455], [6.124, 3.7, 7.032], [1.508, 7.546, 6.317], [8.492, 1.073, 5.545], [6.964, 5.564, 10.78], [8.712, 0.218, 9.923], [5.494, 5.714, 13.24], [3.309, 4.565, 8.561], [6.03, 0.002, 5.444], [0.724, 1.404, 5.467], [4.511, 4.442, 10.956], [3.597, 2.78, 22.865], [5.347, 3.897, 23.147], [0.1, 5.307, 22.665], [5.34, 5.268, 24.616], [5.426, 9.409, 21.021], [7.084, 0.086, 20.419], [7.228, 5.228, 20.454], [7.1, 1.314, 24.256], [7.098, 0.057, 22.674], [8.821, 9.657, 20.987], [1.846, 0.018, 24.628], [5.149, 3.027, 19.051], [7.094, 8.031, 22.857], [5.614, 1.445, 20.381], [1.962, 9.562, 20.997], [0.365, 8.994, 18.907], [2.125, 8.039, 19.365], [3.831, 0.197, 20.558], [0.034, 5.106, 20.358], [1.664, 2.619, 18.923], [3.585, 5.308, 22.665], [8.25, 5.649, 17.312], [8.85, 3.896, 23.149], [8.844, 5.27, 24.616], [3.72, 9.374, 19.051], [6.688, 4.474, 18.686], [8.852, 0.018, 24.626], [5.347, 0.018, 24.629], [5.344, 9.148, 23.156], [3.344, 5.208, 20.56], [3.594, 0.056, 22.672], [4.115, 5.216, 15.796], [0.099, 2.781, 22.867], [3.59, 6.559, 24.25], [1.848, 3.898, 23.153], [0.125, 10.318, 20.442], [0.099, 0.058, 22.668], [0.093, 8.032, 22.86], [5.351, 2.461, 24.676], [1.84, 7.711, 24.68], [8.869, 4.124, 21.087], [6.675, 7.048, 20.195], [3.358, 1.958, 19.806], [3.598, 1.311, 24.256], [6.968, 5.629, 15.618], [8.953, 5.87, 19.255], [8.574, 7.646, 16.946], [1.85, 2.46, 24.683], [5.345, 7.708, 24.678], [2.796, 3.741, 13.125], [10.14, 1.955, 17.393], [7.092, 6.561, 24.245], [3.49, 4.254, 18.78], [7.09, 5.307, 22.661], [5.406, 8.058, 19.12], [8.845, 9.149, 23.152], [0.099, 1.309, 24.256], [6.082, 8.686, 14.809], [1.498, 6.526, 20.552], [5.257, 6.768, 15.148], [7.101, 2.782, 22.862], [8.84, 7.71, 24.677], [8.022, 3.495, 16.551], [1.763, 3.948, 20.996], [1.843, 9.149, 23.153], [3.593, 8.031, 22.866], [6.695, 9.62, 18.727], [5.265, 4.304, 20.926], [1.844, 5.269, 24.627], [8.848, 2.461, 24.683], [7.986, 1.508, 19.082], [0.093, 6.562, 24.25], [0.298, 1.668, 20.056], [3.882, 6.94, 19.826], [7.094, 9.112, 16.618], [3.52, 0.017, 16.044], [8.431, 1.926, 17.374], [0.202, 8.073, 16.712], [2.122, 2.781, 16.879], [5.575, 7.521, 17.197], [0.734, 10.113, 15.96], [0.73, 4.408, 18.63], [5.751, 3.582, 15.506], [1.973, 5.069, 16.693], [5.572, 2.384, 17.289], [5.085, 9.442, 12.086], [9.922, 5.425, 16.304], [0.301, 4.592, 13.154], [4.588, 10.021, 13.98], [1.883, 0.657, 18.132], [1.863, 7.037, 17.692], [1.201, 7.062, 15.04], [9.016, 4.93, 14.232], [7.994, 0.623, 16.277], [2.0, 0.82, 16.336]]}, "structure_after_r2SCAN": {"cell_angstrom": [10.5, 10.5, 30.0], "elements": "O Si O O O Si Si Si Si O O Si O O O O Si O O O O O O Si O Si O O O O O Si O O O O Si O O Si O O Si O Si Si O O O Si Si Si Si O Si Si O Si O O O Si Si O O O O O O O O O O Hf O O O Hf Hf Hf O O O Hf O O O O Hf Hf Hf Hf O Hf Hf O O O O O Hf Hf O O O Hf Hf Hf O O O O O O O Hf O O O O O O O Hf O O Hf Hf Hf O O Hf O O O O Hf O O O O O O Hf O O Y O Mo Y O O O O Y Y O O O O Y O O O Y O Mo", "tags": "10011101111111000001100011010111011110101011100001010001110100000111000122221112212121111111212211222121222122221112111221121212211122112211221211111111111111111111111", "positions_angstrom": [[0.826, 8.401, 10.526], [4.524, 10.298, 5.98], [1.972, 4.996, 6.526], [3.403, 10.483, 9.991], [2.852, 2.482, 10.115], [3.243, 2.351, 13.583], [3.104, 3.962, 7.096], [8.153, 6.766, 11.376], [5.717, 8.45, 10.933], [9.394, 6.603, 10.372], [4.908, 7.028, 10.95], [0.801, 9.477, 11.739], [3.456, 1.273, 12.334], [7.332, 3.066, 10.684], [4.598, 0.019, 7.618], [3.506, 0.895, 5.317], [0.924, 6.164, 6.991], [7.426, 4.479, 6.373], [9.435, 8.549, 8.69], [8.517, 6.479, 12.863], [7.307, 8.112, 11.12], [1.912, 10.171, 6.922], [0.801, 6.593, 8.56], [9.848, 1.529, 6.324], [1.721, 8.922, 12.942], [5.366, 5.647, 11.6], [3.828, 8.836, 5.756], [9.427, 1.997, 11.809], [4.62, 3.964, 6.429], [1.986, 1.763, 14.403], [1.924, 4.75, 10.843], [10.399, 7.538, 9.518], [3.237, 8.404, 8.274], [7.404, 0.858, 12.206], [4.687, 2.172, 14.28], [2.534, 6.389, 12.652], [2.725, 1.088, 10.899], [7.57, 10.186, 7.573], [7.621, 3.388, 13.405], [2.565, 8.672, 6.8], [9.751, 9.77, 12.194], [9.697, 3.078, 6.731], [7.868, 2.469, 12.125], [3.852, 8.067, 14.222], [2.386, 7.61, 13.7], [2.15, 1.126, 6.2], [9.974, 0.565, 7.637], [9.91, 5.659, 6.607], [6.497, 2.114, 6.96], [3.177, 4.072, 10.096], [7.138, 0.727, 6.39], [8.877, 0.458, 11.518], [8.919, 4.444, 7.079], [8.658, 4.427, 8.697], [4.135, 9.626, 8.903], [7.323, 4.274, 9.634], [5.52, 9.018, 9.441], [1.87, 4.922, 12.465], [6.092, 4.233, 8.575], [1.27, 0.445, 11.203], [2.488, 2.455, 7.096], [8.942, 10.105, 8.455], [6.124, 3.7, 7.032], [1.508, 7.546, 6.317], [8.492, 1.073, 5.545], [7.018, 5.545, 10.754], [8.719, 0.208, 9.934], [5.614, 5.702, 13.16], [3.309, 4.565, 8.561], [6.03, 0.002, 5.444], [0.724, 1.404, 5.467], [4.566, 4.425, 10.91], [3.957, 2.962, 22.571], [5.707, 4.079, 22.853], [0.46, 5.489, 22.371], [5.701, 5.45, 24.322], [5.783, 9.576, 20.728], [7.445, 0.286, 20.129], [7.593, 5.402, 20.204], [7.46, 1.496, 23.962], [7.458, 0.239, 22.38], [9.18, 9.858, 20.686], [2.206, 0.199, 24.334], [5.512, 3.169, 18.802], [7.455, 8.213, 22.563], [5.935, 1.607, 20.147], [2.312, 9.742, 20.707], [0.671, 9.061, 18.673], [2.476, 8.191, 19.094], [4.179, 0.352, 20.271], [0.384, 5.29, 20.081], [1.98, 2.777, 18.703], [3.946, 5.49, 22.371], [8.447, 5.838, 17.128], [9.211, 4.077, 22.856], [9.204, 5.452, 24.323], [4.054, 9.552, 18.757], [7.064, 4.639, 18.425], [9.213, 0.2, 24.332], [5.708, 0.2, 24.336], [5.705, 9.33, 22.863], [3.701, 5.377, 20.266], [3.954, 0.238, 22.379], [4.358, 5.352, 15.631], [0.46, 2.962, 22.573], [3.951, 6.741, 23.956], [2.208, 4.08, 22.859], [0.482, 10.498, 20.124], [0.459, 0.24, 22.375], [0.454, 8.214, 22.566], [5.711, 2.642, 24.382], [2.2, 7.893, 24.386], [9.23, 4.288, 20.804], [7.046, 7.212, 19.892], [3.716, 2.07, 19.437], [3.959, 1.493, 23.962], [7.179, 5.803, 15.423], [9.306, 6.062, 19.02], [8.783, 7.816, 16.785], [2.21, 2.642, 24.389], [5.705, 7.89, 24.384], [2.95, 3.852, 13.099], [10.289, 2.103, 17.054], [7.452, 6.743, 23.952], [3.874, 4.399, 18.517], [7.45, 5.488, 22.367], [5.754, 8.257, 18.883], [9.206, 9.33, 22.859], [0.46, 1.491, 23.963], [6.306, 8.839, 14.598], [1.882, 6.673, 20.296], [5.481, 6.923, 15.017], [7.462, 2.963, 22.568], [9.201, 7.892, 24.383], [8.316, 3.729, 16.188], [2.13, 4.096, 20.698], [2.203, 9.33, 22.859], [3.953, 8.213, 22.572], [7.037, 9.814, 18.445], [5.635, 4.46, 20.64], [2.204, 5.45, 24.333], [9.209, 2.643, 24.389], [8.244, 1.746, 18.814], [0.454, 6.744, 23.956], [0.566, 1.875, 19.814], [4.246, 7.117, 19.568], [7.404, 9.313, 16.333], [3.524, 0.054, 15.818], [8.578, 2.146, 17.066], [0.425, 8.093, 16.551], [2.351, 2.865, 16.668], [5.862, 7.698, 16.968], [0.763, 10.193, 15.814], [1.062, 4.562, 18.368], [5.962, 3.741, 15.201], [2.235, 5.196, 16.433], [6.041, 2.545, 17.044], [5.118, 9.456, 11.967], [10.138, 5.641, 16.148], [0.473, 4.683, 13.149], [4.796, 10.164, 13.854], [1.981, 0.766, 17.964], [2.188, 7.141, 17.474], [1.496, 7.079, 14.914], [9.17, 4.952, 14.181], [8.148, 0.862, 15.944], [2.04, 0.902, 16.153]]}, "run_times": ["melt and quench of 2 cells with the learned potential PET-MAD, 64 runs (167 atoms): 3,238 to 5,527 s each on 4 vCPUs (AMD EPYC, Intel Xeon).", "r²SCAN relaxation, 128 runs (167 atoms): 131 to 953 s each on 16 vCPUs (AMD EPYC, Intel Xeon).", "HSE06 single point, 4 runs (167 atoms): 482 to 805 s each on 16 vCPUs (AMD EPYC, Intel Xeon)."]}